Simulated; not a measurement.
{"material": "YCu₅ on InAlP₂(001)", "family": "metallic compounds on III–V and II–VI semiconductors", "design": {"semiconductor": "InAlP2", "face": "(001)", "contact": "YCu5"}, "name": "YCu₅ on InAlP₂(001)", "semiconductor": "InAlP2", "semiconductor_face": "(001)", "contact": "YCu5", "contact_structure": "relaxed from COD 2106139", "contact_space_group": "P6/mmm", "spin": "none, so any magnetic order is left out", "terminating_element": null, "segregated_element": null, "method": "Periodic cells of alternating semiconductor and contact, each with two interfaces and its own orientation of the contact, which takes the strain. The learned potential PET-MAD chose each cell's endings and arrangement. Our DFT code then relaxed all but the semiconductor's middle in r²SCAN (PAW, 480 eV). A barrier joins r²SCAN's Fermi level to the bulk's HSE06 band edges through the electrostatic potential in that middle, with spin–orbit coupling in the valence edge. It and the interface energy are means of the cell's two interfaces. The interface energy is against the bulk semiconductor and the strained contact, whose strain energy is the learned potential's, at the chemical potentials given, and against the pure element for any added atoms. A relaxation has settled once its forces are under 0.12 eV/Å and the next step promises under 0.03 eV, or once they are under 0.35 eV/Å and two steps have gained under 0.03 eV.", "check_against_measurements": {"summary": "This method failed its comparison with measurements on such contacts. Against 47 published barriers of cleanly laid contacts on III–V crystals, nearly all pure metals and two on an antimony-covered face, it was 0.30 eV off (root mean square), and 0.19 eV too low on average. The difference between two contacts on one crystal was 0.22 eV off, which is worse than the 0.17 eV of predicting none, though the difference between two semiconductors under one metal did beat that. These compounds, the ordered alloys and interface energies are unchecked. So these values are this method's, and aren't known to be a real contact's.", "properties": {}}, "notes": ["every interface is clean and at 0 K; the search lets the outer 3 to 4 Å of each crystal mix, which for a reactive metal can take up most or all of the contact, as that may be only 11 Å thick", "the search is short and can miss the lowest arrangement, and the barriers have no image lowering or band bending", "the k-mesh is shifted to leave out the zone's centre, so states at a band's very edge aren't sampled; a negative barrier means that the Fermi level lies in the band, and its size is rough", "VASP supplied the band edges' small steps from the k-mesh to the true extrema, and the spin–orbit shift", "InAlP₂ is an ordered crystal, which stands for the alloy with equal parts"], "caution": "Some of these results are doubtful; see the notes after them.", "electron_barrier_eV": 0.7, "hole_barrier_eV": 1.54, "hse06_band_gap_eV": 2.23, "interface_energy_J_per_m2": -0.07, "values_are": "means over the cells", "cells_without_a_result": 0, "barrier_standard_error_eV": 0.18, "barrier_standard_error_is": "from the difference between a cell's two interfaces", "chemical_potentials_against_the_elements_eV": {"In": -0.73, "Al": -0.73, "P": -0.37, "Y": -0.6, "Cu": -0.12}, "cells": [{"contact_face": "(10-10)", "contact_strains_percent": [-1.2, -5.8], "area_angstrom2": 112.7, "formula": "Al35Cu96In28P70Y27", "electron_barrier_eV": 0.67, "hole_barrier_eV": 1.56, "interface_energy_J_per_m2": -0.14, "rough_electron_barriers_at_the_semiconductors_upper_and_lower_faces_from_the_field_in_its_middle_eV": [0.86, 0.48], "k_mesh": [4, 2, 1], "largest_force_eV_per_angstrom": 0.062, "relaxation_settled": true, "thickest_mixed_layer_angstrom": 1.6, "contact_atoms": 123, "contact_atoms_over_3.6_angstrom_from_the_semiconductors": 91, "structure_from_the_learned_potential": {"lattice_angstrom": [[4.012, 8.024, 0.0], [-12.035, 4.012, 0.0], [-0.667, -1.614, 42.84]], "species": ["Cu", "Cu", "Cu", "Cu", "Cu", "Cu", "Cu", "Cu", "Cu", "Cu", "Cu", "Cu", "Cu", "Cu", "Cu", "Cu", "Cu", "Cu", "Cu", "Cu", "Cu", "Cu", "Cu", "Cu", "Y", "Y", "Y", "Cu", "Y", "Cu", "Y", "Cu", "Cu", "Cu", "Cu", "Y", "P", "P", "P", "Al", "P", "P", "P", "P", "Y", "Y", "Al", "Al", "Al", "Al", "Al", "Al", "P", "P", "P", "P", "P", "P", "P", "In", "In", "In", "In", "In", "In", "In", "P", "P", "P", "P", "P", "P", "P", "Al", "Al", "Al", "Al", "Al", "Al", "Al", "P", "P", "P", "P", "P", "P", "P", "In", "In", "In", "In", "In", "In", "In", "P", "P", "P", "P", "P", "P", "P", "Al", "Al", "Al", "Al", "Al", "Al", "Al", "P", "P", "P", "P", "P", "P", "P", "In", "In", "In", "In", "In", "In", "In", "P", "P", "P", "P", "P", "P", "P", "Al", "Al", "Al", "Al", "Al", "Al", "Al", "P", "P", "P", "P", "P", "P", "P", "In", "In", "In", "In", "In", "In", "In", "P", "P", "P", "P", "P", "P", "P", "Al", "Al", "Al", "Al", "Al", "Al", "Y", "P", "Al", "P", "P", "P", "P", "P", "P", "Y", "Y", "Y", "Cu", "Cu", "Y", "Cu", "Cu", "Cu", "Cu", "Y", "Y", "Cu", "Cu", "Cu", "Cu", "Cu", "Cu", "Cu", "Cu", "Cu", "Cu", "Cu", "Cu", "Cu", "Cu", "Cu", "Cu", "Cu", "Cu", "Cu", "Cu", "Cu", "Cu", "Cu", "Cu", "Y", "Y", "Y", "Y", "Y", "Y", "Cu", "Cu", "Cu", "Cu", "Cu", "Cu", "Cu", "Cu", "Cu", "Cu", "Cu", "Cu", "Cu", "Cu", "Cu", "Cu", "Cu", "Cu", "Cu", "Cu", "Cu", "Cu", "Cu", "Cu", "Cu", "Cu", "Cu", "Cu", "Cu", "Cu", "Y", "Y", "Y", "Y", "Y", "Y", "Cu", "Cu", "Cu", "Cu", "Cu", "Cu"], "cartesian_positions_angstrom": [[-0.084, 5.743, -17.823], [-9.486, 5.661, -17.67], [-3.449, 3.746, -17.671], [3.249, 7.719, -17.648], [-2.779, 9.774, -17.61], [-6.11, 7.691, -17.485], [-2.442, 5.772, -16.99], [-7.152, 5.656, -16.966], [-1.085, 3.719, -16.977], [0.92, 7.758, -16.951], [0.206, 1.695, -16.926], [2.266, 5.7, -16.921], [-4.404, 1.741, -16.895], [-8.458, 7.677, -16.902], [-5.147, 9.711, -16.836], [-3.756, 7.797, -16.799], [-5.752, 3.73, -16.782], [-10.51, 3.665, -16.766], [-4.821, 5.814, -16.249], [-1.411, 7.784, -16.248], [1.273, 3.646, -16.249], [-8.132, 3.642, -16.186], [-2.117, 1.765, -16.152], [-7.448, 9.602, -16.048], [-0.076, 5.679, -15.055], [-9.435, 5.69, -14.768], [-3.419, 3.894, -14.711], [-2.912, 6.726, -14.708], [3.161, 7.703, -14.68], [-6.526, 4.861, -14.686], [-2.498, 9.835, -14.64], [-0.543, 2.826, -14.58], [-9.29, 8.645, -14.564], [0.307, 8.712, -14.547], [-5.801, 10.595, -14.469], [-5.899, 7.707, -14.251], [-7.764, 9.656, -13.112], [0.614, 1.357, -13.005], [0.933, 7.027, -12.955], [1.087, 3.844, -12.823], [-3.985, 6.169, -12.777], [-7.566, 5.856, -12.802], [-4.39, 2.211, -12.73], [-4.328, 9.965, -12.724], [-1.718, 2.187, -12.03], [-1.383, 5.815, -11.99], [-7.832, 11.571, -11.543], [-7.847, 7.849, -11.502], [-8.072, 3.937, -11.49], [-4.322, 4.202, -11.405], [-4.054, 8.096, -11.359], [0.055, 8.389, -11.266], [-9.996, 8.019, -10.449], [-1.975, 7.984, -10.091], [-2.284, 4.041, -10.055], [-10.013, 3.946, -10.101], [2.174, 8.167, -10.084], [-6.194, 3.996, -10.028], [-5.985, 7.991, -10.0], [-10.048, 6.077, -8.725], [2.033, 5.948, -8.718], [-6.002, 10.021, -8.498], [-6.093, 5.997, -8.484], [-1.992, 10.045, -8.501], [-2.034, 6.012, -8.429], [-1.946, 2.057, -8.405], [-3.998, 10.014, -6.972], [-8.118, 6.026, -7.011], [-4.004, 1.996, -6.978], [-4.058, 6.015, -6.973], [-8.066, 10.025, -7.036], [0.098, 2.044, -6.997], [0.066, 6.007, -7.056], [-8.024, 4.012, -5.692], [-8.024, 8.024, -5.692], [-4.012, 4.012, -5.692], [-4.012, 8.024, -5.692], [0.0, 0.0, -5.692], [0.0, 4.012, -5.692], [0.0, 8.024, -5.692], [-10.03, 4.012, -4.398], [2.006, 4.012, -4.398], [-6.018, 4.012, -4.398], [-6.018, 8.024, -4.398], [2.006, 8.024, -4.398], [-2.006, 4.012, -4.398], [-2.006, 8.024, -4.398], [-6.018, 10.03, -2.846], [-10.03, 6.018, -2.846], [-2.006, 10.03, -2.846], [-6.018, 6.018, -2.846], [2.006, 6.018, -2.846], [-2.006, 2.006, -2.846], [-2.006, 6.018, -2.846], [-4.012, 10.03, -1.294], [-8.024, 6.018, -1.294], [-4.012, 2.006, -1.294], [-4.012, 6.018, -1.294], [-8.024, 10.03, -1.294], [0.0, 2.006, -1.294], [0.0, 6.018, -1.294], [-8.024, 4.012, 0.0], [-8.024, 8.024, 0.0], [-4.012, 4.012, 0.0], [-4.012, 8.024, 0.0], [0.0, 0.0, 0.0], [0.0, 4.012, 0.0], [0.0, 8.024, 0.0], [-10.03, 4.012, 1.294], [2.006, 4.012, 1.294], [-6.018, 4.012, 1.294], [-6.018, 8.024, 1.294], [2.006, 8.024, 1.294], [-2.006, 4.012, 1.294], [-2.006, 8.024, 1.294], [-6.018, 10.03, 2.846], [-10.03, 6.018, 2.846], [-2.006, 10.03, 2.846], [-6.018, 6.018, 2.846], [2.006, 6.018, 2.846], [-2.006, 2.006, 2.846], [-2.006, 6.018, 2.846], [-4.012, 10.03, 4.398], [-8.024, 6.018, 4.398], [-4.012, 2.006, 4.398], [-4.012, 6.018, 4.398], [-8.024, 10.03, 4.398], [0.0, 2.006, 4.398], [0.0, 6.018, 4.398], [-8.024, 4.012, 5.692], [-8.024, 8.024, 5.692], [-4.012, 4.012, 5.692], [-4.012, 8.024, 5.692], [0.0, 0.0, 5.692], [0.0, 4.012, 5.692], [0.0, 8.024, 5.692], [-10.026, 4.006, 6.986], [2.009, 4.049, 7.026], [-6.029, 4.012, 6.985], [-6.019, 7.967, 6.965], [2.001, 7.98, 6.976], [-1.988, 4.057, 7.016], [-2.007, 8.007, 7.019], [-9.967, 6.022, 8.517], [-1.947, 1.982, 8.452], [-6.044, 9.975, 8.461], [-6.008, 2.022, 8.522], [-6.02, 5.997, 8.552], [-2.06, 6.038, 8.635], [1.929, 6.054, 8.63], [-3.929, 2.048, 9.951], [-8.003, 5.962, 10.146], [0.047, 1.942, 10.027], [-8.001, 9.998, 10.081], [-4.084, 5.993, 10.209], [-4.069, 9.951, 10.058], [-0.041, 6.098, 10.334], [-0.207, 3.907, 11.329], [-4.024, 3.882, 11.404], [-7.97, 3.914, 11.42], [-8.178, 7.999, 11.389], [-11.693, 3.98, 11.347], [-4.439, 8.01, 11.429], [-1.004, 8.529, 11.888], [-6.028, 3.112, 12.574], [1.012, 6.295, 12.7], [1.796, 4.011, 12.726], [-2.083, 3.939, 12.808], [-6.312, 8.22, 12.808], [-9.838, 4.206, 12.918], [2.685, 8.014, 12.915], [-3.21, 7.898, 13.482], [0.326, 2.067, 14.226], [-4.772, 10.132, 14.415], [-1.754, 6.008, 14.684], [-5.181, 7.169, 14.607], [1.006, 5.026, 14.804], [-8.175, 8.071, 14.722], [-8.552, 5.134, 14.662], [-2.447, 3.081, 14.847], [-7.976, 11.168, 14.653], [-1.676, 9.281, 14.622], [-5.208, 4.268, 14.813], [1.14, 8.152, 15.044], [-6.793, 6.108, 16.167], [-3.415, 8.112, 16.112], [-0.673, 3.965, 16.316], [-10.207, 4.16, 16.148], [-4.173, 2.174, 16.327], [2.603, 6.078, 16.34], [-7.078, 10.1, 16.755], [-7.793, 4.099, 16.82], [1.611, 4.08, 17.004], [-4.423, 6.132, 16.93], [0.246, 6.065, 17.002], [-5.769, 8.1, 16.897], [-3.059, 4.115, 17.024], [-9.108, 6.105, 16.919], [-1.812, 2.055, 17.028], [-2.469, 10.145, 16.892], [-1.116, 8.14, 16.994], [3.569, 8.089, 16.99], [0.575, 2.076, 17.576], [-4.789, 10.128, 17.534], [-2.094, 6.123, 17.687], [-8.092, 8.134, 17.675], [-5.46, 4.115, 17.706], [1.232, 8.074, 17.856], [-4.111, 2.119, 19.257], [-10.108, 4.096, 19.119], [-3.464, 8.143, 19.108], [-0.752, 4.093, 19.243], [2.61, 6.082, 19.262], [-6.799, 6.12, 19.175], [-1.056, 1.096, 19.217], [-7.158, 3.109, 19.149], [-0.46, 7.1, 19.232], [-9.78, 7.085, 19.187], [-6.43, 9.137, 19.146], [-3.79, 5.135, 19.199], [1.245, 8.113, 20.7], [-4.778, 10.126, 20.688], [-2.13, 6.13, 20.696], [0.597, 2.07, 20.713], [-8.101, 8.097, 20.722], [-5.47, 4.123, 20.683], [-1.762, 2.097, 21.444], [-7.787, 4.108, 21.425], [-1.103, 8.118, 21.46], [1.579, 4.095, 21.429], [-7.11, 10.116, 21.416], [-4.454, 6.114, 21.456], [-3.113, 4.106, 21.432], [-9.12, 6.104, 21.446], [-2.44, 10.128, 21.425], [0.239, 6.11, 21.449], [3.582, 8.104, 21.456], [-5.774, 8.121, 21.436], [-4.124, 2.103, 22.196], [-10.117, 4.086, 22.156], [-3.456, 8.132, 22.152], [-0.765, 4.11, 22.201], [2.603, 6.085, 22.195], [-6.793, 6.129, 22.16], [-5.466, 4.136, 23.66], [0.601, 2.074, 23.648], [-4.772, 10.117, 23.662], [-2.123, 6.157, 23.636], [1.248, 8.117, 23.68], [-8.09, 8.089, 23.771], [-2.462, 3.11, 23.656], [-8.44, 5.106, 23.691], [-1.8, 9.15, 23.711], [0.953, 5.107, 23.662], [-7.766, 11.079, 23.69], [-5.128, 7.114, 23.737]]}, "structure_relaxed_in_r2scan": {"lattice_angstrom": [[4.012, 8.024, 0.0], [-12.035, 4.012, 0.0], [-0.67, -1.603, 42.835]], "species": ["Cu", "Cu", "Cu", "Cu", "Cu", "Cu", "Cu", "Cu", "Cu", "Cu", "Cu", "Cu", "Cu", "Cu", "Cu", "Cu", "Cu", "Cu", "Cu", "Cu", "Cu", "Cu", "Cu", "Cu", "Y", "Y", "Y", "Cu", "Y", "Cu", "Y", "Cu", "Cu", "Cu", "Cu", "Y", "P", "P", "P", "Al", "P", "P", "P", "P", "Y", "Y", "Al", "Al", "Al", "Al", "Al", "Al", "P", "P", "P", "P", "P", "P", "P", "In", "In", "In", "In", "In", "In", "In", "P", "P", "P", "P", "P", "P", "P", "Al", "Al", "Al", "Al", "Al", "Al", "Al", "P", "P", "P", "P", "P", "P", "P", "In", "In", "In", "In", "In", "In", "In", "P", "P", "P", "P", "P", "P", "P", "Al", "Al", "Al", "Al", "Al", "Al", "Al", "P", "P", "P", "P", "P", "P", "P", "In", "In", "In", "In", "In", "In", "In", "P", "P", "P", "P", "P", "P", "P", "Al", "Al", "Al", "Al", "Al", "Al", "Al", "P", "P", "P", "P", "P", "P", "P", "In", "In", "In", "In", "In", "In", "In", "P", "P", "P", "P", "P", "P", "P", "Al", "Al", "Al", "Al", "Al", "Al", "Y", "P", "Al", "P", "P", "P", "P", "P", "P", "Y", "Y", "Y", "Cu", "Cu", "Y", "Cu", "Cu", "Cu", "Cu", "Y", "Y", "Cu", "Cu", "Cu", "Cu", "Cu", "Cu", "Cu", "Cu", "Cu", "Cu", "Cu", "Cu", "Cu", "Cu", "Cu", "Cu", "Cu", "Cu", "Cu", "Cu", "Cu", "Cu", "Cu", "Cu", "Y", "Y", "Y", "Y", "Y", "Y", "Cu", "Cu", "Cu", "Cu", "Cu", "Cu", "Cu", "Cu", "Cu", "Cu", "Cu", "Cu", "Cu", "Cu", "Cu", "Cu", "Cu", "Cu", "Cu", "Cu", "Cu", "Cu", "Cu", "Cu", "Cu", "Cu", "Cu", "Cu", "Cu", "Cu", "Y", "Y", "Y", "Y", "Y", "Y", "Cu", "Cu", "Cu", "Cu", "Cu", "Cu"], "cartesian_positions_angstrom": [[-0.083, 5.72, -17.794], [-9.484, 5.652, -17.681], [-3.456, 3.726, -17.688], [3.244, 7.706, -17.666], [-2.789, 9.761, -17.628], [-6.11, 7.679, -17.501], [-2.439, 5.744, -16.964], [-7.164, 5.658, -16.934], [-1.101, 3.704, -16.95], [0.913, 7.738, -16.935], [0.21, 1.68, -16.935], [2.267, 5.708, -16.884], [-4.43, 1.724, -16.887], [-8.458, 7.679, -16.898], [-5.14, 9.695, -16.818], [-3.748, 7.78, -16.792], [-5.773, 3.731, -16.793], [-10.504, 3.65, -16.764], [-4.827, 5.803, -16.228], [-1.398, 7.748, -16.215], [1.268, 3.652, -16.267], [-8.146, 3.639, -16.157], [-2.131, 1.729, -16.169], [-7.444, 9.593, -16.05], [-0.078, 5.633, -14.998], [-9.445, 5.71, -14.796], [-3.414, 3.851, -14.771], [-2.913, 6.692, -14.678], [3.19, 7.706, -14.709], [-6.504, 4.83, -14.64], [-2.515, 9.826, -14.662], [-0.533, 2.73, -14.637], [-9.312, 8.676, -14.499], [0.29, 8.727, -14.526], [-5.809, 10.607, -14.426], [-5.889, 7.701, -14.283], [-7.717, 9.674, -13.092], [0.626, 1.387, -12.968], [0.971, 7.07, -12.959], [1.03, 3.812, -12.728], [-4.04, 6.163, -12.755], [-7.599, 5.875, -12.799], [-4.451, 2.224, -12.726], [-4.313, 9.967, -12.706], [-1.744, 2.193, -12.073], [-1.409, 5.83, -12.012], [-7.868, 11.592, -11.532], [-7.834, 7.873, -11.505], [-8.082, 3.949, -11.492], [-4.309, 4.198, -11.414], [-4.045, 8.082, -11.364], [0.057, 8.404, -11.281], [-9.954, 8.027, -10.41], [-1.969, 7.999, -10.097], [-2.273, 4.04, -10.07], [-10.026, 3.946, -10.105], [2.165, 8.158, -10.079], [-6.192, 4.011, -10.043], [-5.971, 7.991, -10.005], [-10.042, 6.076, -8.726], [2.036, 5.948, -8.706], [-5.993, 10.021, -8.506], [-6.09, 6.001, -8.49], [-1.987, 10.055, -8.522], [-2.023, 6.014, -8.457], [-1.94, 2.059, -8.429], [-3.988, 10.017, -6.967], [-8.113, 6.022, -6.996], [-4.003, 2.0, -6.975], [-4.051, 6.015, -6.969], [-8.054, 10.03, -7.018], [0.094, 2.04, -6.986], [0.061, 6.01, -7.036], [-8.024, 4.012, -5.692], [-8.024, 8.024, -5.692], [-4.012, 4.012, -5.692], [-4.012, 8.024, -5.692], [0.0, 0.0, -5.692], [0.0, 4.012, -5.692], [0.0, 8.024, -5.692], [-10.03, 4.012, -4.398], [2.006, 4.012, -4.398], [-6.018, 4.012, -4.398], [-6.018, 8.024, -4.398], [2.006, 8.024, -4.398], [-2.006, 4.012, -4.398], [-2.006, 8.024, -4.398], [-6.018, 10.03, -2.846], [-10.03, 6.018, -2.846], [-2.006, 10.03, -2.846], [-6.018, 6.018, -2.846], [2.006, 6.018, -2.846], [-2.006, 2.006, -2.846], [-2.006, 6.018, -2.846], [-4.012, 10.03, -1.294], [-8.024, 6.018, -1.294], [-4.012, 2.006, -1.294], [-4.012, 6.018, -1.294], [-8.024, 10.03, -1.294], [0.0, 2.006, -1.294], [0.0, 6.018, -1.294], [-8.024, 4.012, 0.0], [-8.024, 8.024, 0.0], [-4.012, 4.012, 0.0], [-4.012, 8.024, 0.0], [0.0, 0.0, 0.0], [0.0, 4.012, 0.0], [0.0, 8.024, 0.0], [-10.03, 4.012, 1.294], [2.006, 4.012, 1.294], [-6.018, 4.012, 1.294], [-6.018, 8.024, 1.294], [2.006, 8.024, 1.294], [-2.006, 4.012, 1.294], [-2.006, 8.024, 1.294], [-6.018, 10.03, 2.846], [-10.03, 6.018, 2.846], [-2.006, 10.03, 2.846], [-6.018, 6.018, 2.846], [2.006, 6.018, 2.846], [-2.006, 2.006, 2.846], [-2.006, 6.018, 2.846], [-4.012, 10.03, 4.398], [-8.024, 6.018, 4.398], [-4.012, 2.006, 4.398], [-4.012, 6.018, 4.398], [-8.024, 10.03, 4.398], [0.0, 2.006, 4.398], [0.0, 6.018, 4.398], [-8.024, 4.012, 5.692], [-8.024, 8.024, 5.692], [-4.012, 4.012, 5.692], [-4.012, 8.024, 5.692], [0.0, 0.0, 5.692], [0.0, 4.012, 5.692], [0.0, 8.024, 5.692], [-10.027, 4.004, 6.975], [2.009, 4.05, 7.01], [-6.027, 4.021, 6.975], [-6.018, 7.976, 6.951], [2.003, 7.98, 6.964], [-1.989, 4.057, 7.01], [-2.005, 8.019, 7.005], [-9.97, 6.023, 8.515], [-1.946, 1.972, 8.464], [-6.027, 9.973, 8.472], [-5.999, 2.028, 8.539], [-6.005, 6.008, 8.556], [-2.042, 6.055, 8.634], [1.94, 6.051, 8.63], [-3.92, 2.079, 9.957], [-7.999, 5.985, 10.12], [0.05, 1.925, 10.028], [-7.994, 9.996, 10.073], [-4.066, 6.05, 10.198], [-4.059, 9.986, 10.061], [-0.022, 6.078, 10.31], [-0.189, 3.891, 11.324], [-4.005, 3.944, 11.377], [-7.955, 3.957, 11.412], [-8.18, 8.001, 11.383], [-11.678, 3.962, 11.356], [-4.423, 8.057, 11.441], [-0.996, 8.549, 11.928], [-5.997, 3.184, 12.478], [1.01, 6.278, 12.681], [1.802, 4.012, 12.707], [-2.064, 3.979, 12.776], [-6.31, 8.231, 12.803], [-9.809, 4.214, 12.896], [2.697, 7.997, 12.924], [-3.234, 7.964, 13.515], [0.346, 2.036, 14.256], [-4.86, 10.138, 14.505], [-1.79, 6.024, 14.706], [-5.175, 7.136, 14.582], [0.999, 5.027, 14.807], [-8.164, 8.069, 14.753], [-8.584, 5.14, 14.664], [-2.449, 3.08, 14.804], [-7.977, 11.132, 14.643], [-1.651, 9.179, 14.689], [-5.304, 4.194, 14.838], [1.134, 8.126, 15.047], [-6.799, 6.097, 16.169], [-3.435, 8.117, 16.147], [-0.676, 3.956, 16.286], [-10.235, 4.167, 16.173], [-4.165, 2.154, 16.311], [2.596, 6.073, 16.357], [-7.095, 10.101, 16.766], [-7.811, 4.086, 16.805], [1.606, 4.079, 17.014], [-4.432, 6.117, 16.886], [0.236, 6.053, 17.005], [-5.785, 8.102, 16.881], [-3.069, 4.126, 16.975], [-9.118, 6.105, 16.914], [-1.819, 2.052, 17.004], [-2.471, 10.144, 16.91], [-1.115, 8.127, 17.007], [3.547, 8.097, 16.981], [0.571, 2.071, 17.59], [-4.797, 10.123, 17.573], [-2.104, 6.116, 17.697], [-8.101, 8.12, 17.702], [-5.465, 4.121, 17.727], [1.223, 8.072, 17.866], [-4.117, 2.124, 19.23], [-10.113, 4.094, 19.142], [-3.457, 8.144, 19.134], [-0.749, 4.1, 19.24], [2.603, 6.08, 19.255], [-6.784, 6.116, 19.178], [-1.06, 1.101, 19.213], [-7.163, 3.112, 19.161], [-0.468, 7.091, 19.238], [-9.785, 7.072, 19.189], [-6.434, 9.13, 19.149], [-3.786, 5.134, 19.19], [1.236, 8.114, 20.68], [-4.781, 10.125, 20.678], [-2.134, 6.127, 20.696], [0.588, 2.072, 20.704], [-8.108, 8.098, 20.698], [-5.467, 4.117, 20.67], [-1.771, 2.094, 21.445], [-7.793, 4.111, 21.424], [-1.107, 8.12, 21.462], [1.572, 4.097, 21.428], [-7.114, 10.116, 21.421], [-4.461, 6.117, 21.446], [-3.118, 4.105, 21.426], [-9.127, 6.108, 21.448], [-2.443, 10.124, 21.427], [0.233, 6.112, 21.457], [3.576, 8.101, 21.453], [-5.78, 8.125, 21.441], [-4.129, 2.104, 22.203], [-10.12, 4.086, 22.178], [-3.455, 8.127, 22.18], [-0.77, 4.104, 22.207], [2.599, 6.077, 22.207], [-6.795, 6.121, 22.173], [-5.461, 4.134, 23.658], [0.593, 2.075, 23.657], [-4.766, 10.122, 23.673], [-2.12, 6.141, 23.654], [1.236, 8.109, 23.665], [-8.066, 8.098, 23.746], [-2.463, 3.106, 23.659], [-8.439, 5.107, 23.694], [-1.801, 9.141, 23.715], [0.944, 5.093, 23.667], [-7.774, 11.081, 23.688], [-5.131, 7.11, 23.731]]}}, {"contact_face": "(11-21)", "contact_strains_percent": [3.7, -5.5], "area_angstrom2": 80.5, "formula": "Al24Cu54In20P50Y15", "electron_barrier_eV": 0.72, "hole_barrier_eV": 1.51, "interface_energy_J_per_m2": -0.0, "rough_electron_barriers_at_the_semiconductors_upper_and_lower_faces_from_the_field_in_its_middle_eV": [0.41, 1.04], "k_mesh": [4, 4, 1], "largest_force_eV_per_angstrom": 0.054, "relaxation_settled": true, "thickest_mixed_layer_angstrom": 1.8, "contact_atoms": 69, "contact_atoms_over_3.6_angstrom_from_the_semiconductors": 39, "structure_from_the_learned_potential": {"lattice_angstrom": [[4.012, 8.024, 0.0], [-8.024, 4.012, 0.0], [-4.157, -2.927, 38.894]], "species": ["Cu", "Cu", "Cu", "Cu", "Cu", "Y", "Cu", "Y", "Cu", "Cu", "Cu", "Cu", "Cu", "Cu", "Cu", "Cu", "P", "Y", "Y", "Y", "P", "P", "P", "Al", "P", "Cu", "Al", "Al", "Al", "P", "P", "P", "P", "P", "In", "In", "In", "In", "In", "P", "P", "P", "P", "P", "Al", "Al", "Al", "Al", "Al", "P", "P", "P", "P", "P", "In", "In", "In", "In", "In", "P", "P", "P", "P", "P", "Al", "Al", "Al", "Al", "Al", "P", "P", "P", "P", "P", "In", "In", "In", "In", "In", "P", "P", "P", "P", "P", "Al", "Al", "Al", "Al", "Al", "P", "P", "P", "P", "P", "In", "In", "In", "In", "In", "P", "P", "P", "P", "P", "Al", "Al", "Al", "Al", "Y", "Al", "Y", "P", "P", "P", "P", "P", "Cu", "Cu", "Cu", "Cu", "Cu", "Cu", "Cu", "Cu", "Y", "Y", "Cu", "Cu", "Cu", "Y", "Cu", "Cu", "Cu", "Y", "Cu", "Cu", "Cu", "Cu", "Cu", "Cu", "Cu", "Y", "Y", "Cu", "Cu", "Cu", "Cu", "Cu", "Cu", "Cu", "Cu", "Cu", "Cu", "Y", "Y", "Cu", "Cu", "Cu", "Cu", "Cu", "Cu", "Cu", "Cu"], "cartesian_positions_angstrom": [[-4.533, 4.619, -16.738], [1.559, 6.641, -16.587], [3.048, 8.478, -15.836], [-6.681, 4.128, -15.753], [1.026, 4.253, -15.65], [-3.825, 9.467, -15.577], [0.665, 8.717, -15.655], [-2.161, 3.335, -15.552], [-2.851, 6.588, -15.503], [-0.988, 10.445, -15.518], [-5.256, 6.478, -15.369], [-0.413, 6.156, -15.298], [0.389, 2.074, -14.667], [-1.318, 8.304, -14.306], [-0.604, 4.035, -13.49], [-1.835, 6.104, -13.327], [-3.883, 2.008, -13.378], [2.132, 7.957, -13.268], [-5.913, 4.008, -13.1], [-5.919, 8.043, -13.064], [-3.996, 6.121, -12.999], [-3.907, 10.027, -12.705], [0.243, 5.987, -12.531], [-2.806, 3.98, -12.352], [0.093, 2.0, -12.398], [-0.171, 8.114, -11.602], [-3.632, 8.013, -11.329], [-0.003, 4.044, -10.976], [-0.011, 0.038, -10.865], [1.792, 8.042, -10.196], [-5.852, 3.986, -10.158], [-5.817, 8.015, -10.075], [-2.112, 4.024, -10.037], [-1.787, 8.062, -10.03], [2.0, 6.066, -8.574], [-5.988, 5.963, -8.564], [-2.056, 1.962, -8.551], [-2.008, 10.064, -8.534], [-2.027, 6.074, -8.519], [-0.012, 10.03, -6.967], [-4.018, 6.018, -6.971], [-4.025, 10.045, -6.996], [-0.003, 2.004, -7.028], [0.005, 6.005, -6.998], [-4.012, 4.012, -5.692], [-4.012, 8.024, -5.692], [0.0, 0.0, -5.692], [0.0, 4.012, -5.692], [0.0, 8.024, -5.692], [-6.018, 4.012, -4.398], [2.006, 4.012, -4.398], [2.006, 8.024, -4.398], [-2.006, 4.012, -4.398], [-2.006, 8.024, -4.398], [-2.006, 10.03, -2.846], [-6.018, 6.018, -2.846], [2.006, 6.018, -2.846], [-2.006, 2.006, -2.846], [-2.006, 6.018, -2.846], [0.0, 10.03, -1.294], [-4.012, 6.018, -1.294], [-4.012, 10.03, -1.294], [0.0, 2.006, -1.294], [0.0, 6.018, -1.294], [-4.012, 4.012, 0.0], [-4.012, 8.024, 0.0], [0.0, 0.0, 0.0], [0.0, 4.012, 0.0], [0.0, 8.024, 0.0], [-6.018, 4.012, 1.294], [2.006, 4.012, 1.294], [2.006, 8.024, 1.294], [-2.006, 4.012, 1.294], [-2.006, 8.024, 1.294], [-2.006, 10.03, 2.846], [-6.018, 6.018, 2.846], [2.006, 6.018, 2.846], [-2.006, 2.006, 2.846], [-2.006, 6.018, 2.846], [0.0, 10.03, 4.398], [-4.012, 6.018, 4.398], [-4.012, 10.03, 4.398], [0.0, 2.006, 4.398], [0.0, 6.018, 4.398], [-4.012, 4.012, 5.692], [-4.012, 8.024, 5.692], [0.0, 0.0, 5.692], [0.0, 4.012, 5.692], [0.0, 8.024, 5.692], [-5.996, 3.973, 6.997], [2.015, 4.047, 7.002], [1.991, 8.01, 6.998], [-2.019, 4.02, 7.026], [-2.011, 8.004, 7.0], [-5.983, 6.02, 8.46], [-2.052, 1.988, 8.523], [-1.964, 9.99, 8.557], [-2.055, 6.029, 8.565], [2.026, 6.031, 8.58], [0.02, 2.095, 9.966], [-3.963, 10.032, 10.043], [0.041, 9.813, 10.186], [-0.032, 6.014, 10.228], [-4.143, 5.744, 10.228], [-7.844, 4.113, 11.12], [-0.187, 3.862, 11.482], [-4.02, 3.696, 11.532], [0.462, 8.025, 11.708], [-2.124, 6.27, 11.968], [-4.903, 6.652, 12.549], [-3.89, 9.538, 12.747], [-6.077, 3.813, 12.745], [2.558, 8.0, 12.778], [1.594, 4.417, 12.818], [-2.065, 3.747, 13.059], [-1.044, 8.082, 13.7], [-6.85, 5.789, 13.761], [-1.26, 1.678, 14.296], [-3.211, 7.349, 14.477], [0.047, 3.83, 14.548], [-1.895, 10.166, 14.647], [-3.759, 11.786, 14.8], [-1.513, 5.666, 14.771], [0.394, 9.53, 14.815], [1.351, 6.593, 14.807], [-4.349, 4.645, 14.812], [-5.581, 7.628, 14.844], [-3.989, 9.403, 15.772], [-1.922, 3.334, 15.927], [-1.447, 8.119, 16.752], [1.662, 9.083, 16.844], [-4.358, 7.082, 16.807], [-0.332, 5.058, 16.841], [0.597, 2.061, 16.832], [-2.411, 11.125, 16.849], [-4.084, 2.713, 16.899], [3.269, 7.355, 16.986], [-2.67, 5.434, 16.944], [2.018, 4.761, 16.994], [1.123, 6.834, 17.947], [-4.854, 4.814, 17.954], [-4.314, 9.561, 19.118], [-2.325, 3.517, 19.015], [-0.966, 6.234, 19.0], [-7.012, 4.205, 19.013], [0.318, 8.894, 18.972], [-5.646, 6.862, 19.004], [-3.31, 6.617, 18.965], [2.677, 8.55, 19.073], [-1.336, 10.57, 19.033], [0.713, 4.543, 19.032], [-1.772, 8.3, 20.12], [0.265, 2.233, 20.077], [0.781, 7.154, 21.218], [-5.268, 4.924, 21.238], [-3.904, 7.596, 21.167], [-1.84, 1.726, 21.19], [-2.55, 10.366, 21.227], [-0.531, 4.306, 21.084], [1.802, 3.915, 21.18], [-0.208, 10.085, 21.182], [3.794, 8.027, 21.266], [-2.282, 5.93, 21.042]]}, "structure_relaxed_in_r2scan": {"lattice_angstrom": [[4.012, 8.024, 0.0], [-8.024, 4.012, 0.0], [-4.206, -2.92, 38.892]], "species": ["Cu", "Cu", "Cu", "Cu", "Cu", "Y", "Cu", "Y", "Cu", "Cu", "Cu", "Cu", "Cu", "Cu", "Cu", "Cu", "P", "Y", "Y", "Y", "P", "P", "P", "Al", "P", "Cu", "Al", "Al", "Al", "P", "P", "P", "P", "P", "In", "In", "In", "In", "In", "P", "P", "P", "P", "P", "Al", "Al", "Al", "Al", "Al", "P", "P", "P", "P", "P", "In", "In", "In", "In", "In", "P", "P", "P", "P", "P", "Al", "Al", "Al", "Al", "Al", "P", "P", "P", "P", "P", "In", "In", "In", "In", "In", "P", "P", "P", "P", "P", "Al", "Al", "Al", "Al", "Al", "P", "P", "P", "P", "P", "In", "In", "In", "In", "In", "P", "P", "P", "P", "P", "Al", "Al", "Al", "Al", "Y", "Al", "Y", "P", "P", "P", "P", "P", "Cu", "Cu", "Cu", "Cu", "Cu", "Cu", "Cu", "Cu", "Y", "Y", "Cu", "Cu", "Cu", "Y", "Cu", "Cu", "Cu", "Y", "Cu", "Cu", "Cu", "Cu", "Cu", "Cu", "Cu", "Y", "Y", "Cu", "Cu", "Cu", "Cu", "Cu", "Cu", "Cu", "Cu", "Cu", "Cu", "Y", "Y", "Cu", "Cu", "Cu", "Cu", "Cu", "Cu", "Cu", "Cu"], "cartesian_positions_angstrom": [[-4.471, 4.604, -16.724], [1.599, 6.617, -16.592], [3.099, 8.454, -15.842], [-6.616, 4.124, -15.74], [1.067, 4.217, -15.681], [-3.79, 9.449, -15.582], [0.721, 8.701, -15.676], [-2.076, 3.289, -15.573], [-2.786, 6.588, -15.519], [-0.94, 10.432, -15.507], [-5.202, 6.463, -15.352], [-0.349, 6.131, -15.273], [0.428, 2.059, -14.676], [-1.269, 8.284, -14.337], [-0.617, 4.041, -13.487], [-1.835, 6.134, -13.32], [-3.897, 2.016, -13.373], [2.097, 7.962, -13.264], [-5.895, 4.01, -13.076], [-5.938, 8.071, -13.069], [-3.999, 6.151, -12.951], [-3.926, 10.056, -12.68], [0.249, 5.989, -12.509], [-2.811, 3.992, -12.366], [0.085, 1.999, -12.42], [-0.2, 8.093, -11.594], [-3.676, 8.034, -11.31], [-0.014, 4.038, -10.975], [-0.038, 0.006, -10.876], [1.778, 8.052, -10.178], [-5.892, 3.985, -10.138], [-5.846, 8.017, -10.06], [-2.116, 4.022, -10.044], [-1.823, 8.069, -10.022], [1.989, 6.073, -8.574], [-5.996, 5.961, -8.562], [-2.049, 1.969, -8.553], [-2.017, 10.062, -8.526], [-2.031, 6.071, -8.531], [-0.012, 10.033, -6.961], [-4.021, 6.017, -6.967], [-4.035, 10.044, -6.984], [-0.005, 2.006, -7.011], [-0.004, 6.008, -6.989], [-4.012, 4.012, -5.692], [-4.012, 8.024, -5.692], [0.0, 0.0, -5.692], [0.0, 4.012, -5.692], [0.0, 8.024, -5.692], [-6.018, 4.012, -4.398], [2.006, 4.012, -4.398], [2.006, 8.024, -4.398], [-2.006, 4.012, -4.398], [-2.006, 8.024, -4.398], [-2.006, 10.03, -2.846], [-6.018, 6.018, -2.846], [2.006, 6.018, -2.846], [-2.006, 2.006, -2.846], [-2.006, 6.018, -2.846], [0.0, 10.03, -1.294], [-4.012, 6.018, -1.294], [-4.012, 10.03, -1.294], [0.0, 2.006, -1.294], [0.0, 6.018, -1.294], [-4.012, 4.012, 0.0], [-4.012, 8.024, 0.0], [0.0, 0.0, 0.0], [0.0, 4.012, 0.0], [0.0, 8.024, 0.0], [-6.018, 4.012, 1.294], [2.006, 4.012, 1.294], [2.006, 8.024, 1.294], [-2.006, 4.012, 1.294], [-2.006, 8.024, 1.294], [-2.006, 10.03, 2.846], [-6.018, 6.018, 2.846], [2.006, 6.018, 2.846], [-2.006, 2.006, 2.846], [-2.006, 6.018, 2.846], [0.0, 10.03, 4.398], [-4.012, 6.018, 4.398], [-4.012, 10.03, 4.398], [0.0, 2.006, 4.398], [0.0, 6.018, 4.398], [-4.012, 4.012, 5.692], [-4.012, 8.024, 5.692], [0.0, 0.0, 5.692], [0.0, 4.012, 5.692], [0.0, 8.024, 5.692], [-5.999, 3.989, 6.989], [2.011, 4.05, 6.992], [1.989, 8.011, 6.989], [-2.02, 4.026, 7.012], [-2.012, 8.017, 6.995], [-5.972, 6.031, 8.478], [-2.055, 1.994, 8.524], [-1.96, 10.006, 8.564], [-2.06, 6.038, 8.575], [2.014, 6.032, 8.59], [0.018, 2.11, 9.964], [-3.969, 10.072, 10.03], [0.034, 9.85, 10.175], [-0.04, 6.01, 10.212], [-4.128, 5.791, 10.238], [-7.857, 4.134, 11.138], [-0.181, 3.859, 11.496], [-4.05, 3.739, 11.537], [0.417, 8.033, 11.676], [-2.097, 6.224, 12.011], [-4.876, 6.646, 12.591], [-3.88, 9.526, 12.72], [-6.102, 3.812, 12.754], [2.5, 7.986, 12.74], [1.619, 4.415, 12.797], [-2.066, 3.707, 13.059], [-1.058, 8.119, 13.675], [-6.818, 5.792, 13.794], [-1.246, 1.69, 14.229], [-3.172, 7.358, 14.48], [0.072, 3.832, 14.558], [-1.888, 10.18, 14.612], [-3.759, 11.798, 14.807], [-1.518, 5.618, 14.788], [0.403, 9.545, 14.784], [1.369, 6.621, 14.827], [-4.367, 4.643, 14.842], [-5.561, 7.642, 14.85], [-3.972, 9.412, 15.767], [-1.924, 3.3, 15.942], [-1.445, 8.128, 16.772], [1.656, 9.047, 16.821], [-4.338, 7.092, 16.804], [-0.322, 5.02, 16.844], [0.588, 2.059, 16.861], [-2.398, 11.091, 16.845], [-4.067, 2.701, 16.903], [3.288, 7.338, 16.995], [-2.662, 5.419, 16.942], [2.029, 4.765, 16.996], [1.127, 6.83, 17.948], [-4.858, 4.813, 17.939], [-4.309, 9.544, 19.137], [-2.332, 3.525, 19.031], [-0.967, 6.24, 18.968], [-6.997, 4.197, 19.012], [0.323, 8.888, 18.971], [-5.644, 6.85, 19.011], [-3.312, 6.602, 18.964], [2.685, 8.536, 19.068], [-1.318, 10.577, 19.039], [0.72, 4.537, 19.039], [-1.766, 8.284, 20.118], [0.278, 2.218, 20.084], [0.792, 7.104, 21.183], [-5.27, 4.936, 21.254], [-3.892, 7.576, 21.173], [-1.837, 1.725, 21.172], [-2.552, 10.346, 21.229], [-0.524, 4.276, 21.092], [1.813, 3.922, 21.186], [-0.211, 10.082, 21.179], [3.791, 8.021, 21.265], [-2.267, 5.909, 21.032]]}}], "notes_on_the_results": {"notes": ["in cells 1 and 2 the two interfaces together are rich in the semiconductor's anions, as the search could choose among a face's endings and add atoms; a real contact with fewer to draw on could have another barrier", "the chemical potentials given are in the middle of the range that the two crystals allow; the search could add or remove atoms at those, as if from a reservoir, and the interface energy includes what that gained; had the two crystals been their only source, with pure elements left over, the same cells would give about 0.6 J/m², or less if those elements reacted in turn", "in all of its cells the two crystals have mixed, so the interface isn't abrupt: the barrier there is that of the mixed layer found, and not of the contact's own crystal and face, and the interface energy includes the heat of that reaction, as far as this thin cell and short search let it go"]}, "run_times": ["structure search with the learned potential PET-MAD, 2 runs (163 to 256 atoms): 949 to 1,257 s each on 16 vCPUs (AMD EPYC, Intel Xeon).", "r²SCAN relaxation in our DFT code (256 atoms): 420 s on 60 vCPUs (AMD EPYC).", "r²SCAN single point in our DFT code (256 atoms): 1,339 s on 60 vCPUs (AMD EPYC).", "r²SCAN relaxation in our DFT code (163 atoms): 168 s on 16 vCPUs (AMD EPYC).", "r²SCAN single point in our DFT code (163 atoms): 235 s on 16 vCPUs (AMD EPYC)."]}